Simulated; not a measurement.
{"material": "amorphous P₈Se₉₂", "nominal_atomic_percent": {"P": 8.0, "Se": 92.0}, "how_its_cells_were_made": "A learned potential (a NEP) cooled 6 melts of about 100 atoms (starting temperature 1200 K) at 0.7 K/ps, under 0.3 GPa, and another, PET-MAD, annealed them. VASP, in r²SCAN+rVV10 without spin, then relaxed each glass's atoms and volume at 0 K. The melts were cooled under a load, which was chosen to bring six trial glasses near their measured densities. So fast a quench leaves more disorder than a real glass has, and the composition may really crystallise or unmix.", "cells": 6, "density": {"method": "The volume that VASP's r²SCAN+rVV10 gave after the learned potential's quench.", "known_error": "It was about 4% under the measured density in 32 chalcogenide glasses and films.", "g_per_cm3": 4.05}, "thermal_conductivity": {"method": "Calculated by the harmonic theory of Allen and Feldman, in r²SCAN+rVV10 without spin, by our plane-wave PAW DFT code. That relaxed each cell's atoms again at its volume, to 0.003 eV/Å, and found its force constants by perturbation theory, at 300 eV and Γ. They were interpolated to 4×4×4 wavevectors, with the long-ranged forces of the Born charges. Those forces are left out in cell 4, where the filled and empty levels at that k-point, which may be a defect's, lie within 0.5 eV, and the levels there are smeared by 0.05 eV. A mode's diffusivity sums its couplings to the others by the heat flux, and we gave that sum's delta function a Gaussian's standard deviation of 0.35 to 0.37 meV, which is four spacings of the lower half of the modes. The modes have Bose–Einstein statistics, and the structure is frozen at every temperature. Anharmonicity, the long free paths of sound waves, any electrons' heat and a film's interfaces are left out.", "known_error": "It usually reads low, and it failed its check on changes. For about 35 chalcogenide glasses and films at room temperature, it gave a median of about 0.75 of the measured value, and 0.6 to 1.15 for eight in ten. Most bulk selenides read about 0.7, as did Ge₂Sb₂Te₅, the best-measured film, while one laboratory's films and two Te-rich glasses mostly read high. It followed the changes among bulk Ge–Ga–Se glasses, but among like tellurides it did worse than assuming none. Other temperatures are unchecked, and many such glasses soften or crystallise below 600 K.", "numerical_tests": "In tests on about ten chalcogenide cells, another k-point moved the value at 300 K by up to 4%, and the recommended 500 eV by about 1% at most. Leaving out the Born charges' forces lowered it by 2 to 6%. VASP's force constants, with our own sum, gave 7% more in one cell. Twice the atoms moved GeSe₂'s by −1 ± 3%.", "at_300_k_w_per_m_k": 0.132, "its_standard_error_over_the_cells": 0.002, "by_cell_at_300_k_w_per_m_k": {"1": 0.128, "2": 0.139, "3": 0.134, "4": 0.131, "5": 0.127, "6": 0.133}, "thermal_diffusivity_at_300_k_mm2_per_s": 0.104, "by_temperature_w_per_m_k": {"100 K": 0.123, "150 K": 0.128, "200 K": 0.13, "250 K": 0.131, "300 K": 0.132, "400 K": 0.133, "500 K": 0.133, "600 K": 0.133}}, "minimum_thermal_conductivity": {"method": "Cahill and Pohl's formula, for comparison, with the speeds of sound from Voigt's averages of VASP's r²SCAN+rVV10 elastic constants. For those a learned potential proposed how the ions follow a strain.", "known_error": "It reads high. For about 35 chalcogenides, the value at 300 K was a median 1.3 times the measured one, and 1.1 to 2.1 for eight in ten. Such cells' Young's moduli average about 14% under the measured ones, so the speeds are probably a little low.", "longitudinal_and_transverse_speeds_km_per_s": [2.01, 1.06], "at_300_k_w_per_m_k": 0.23, "at_high_temperature_w_per_m_k": 0.23}, "thermodynamics": {"method": "Our harmonic sums over the same r²SCAN+rVV10 modes of our DFT code, at constant volume.", "known_error": "They weren't checked against measurements. They leave out anharmonicity, expansion, the glass transition and the configurational entropy.", "heat_capacity_j_per_g_k": {"100 K": 0.233, "150 K": 0.274, "200 K": 0.295, "250 K": 0.307, "300 K": 0.314, "400 K": 0.321, "500 K": 0.325, "600 K": 0.327}, "vibrational_entropy_at_300_k_j_per_k_and_mole_of_atoms": 43.4, "zero_point_energy_mev_per_atom": 26.5}, "vibrations": {"method": "Our sums over the same harmonic r²SCAN+rVV10 modes and Allen–Feldman diffusivities of our DFT code, with the cells pooled. A participation ratio is 1 where all atoms share a mode's energy equally.", "known_error": "They weren't checked against measurements. In four cells of various glasses, VASP's wavenumbers agreed within about 5 cm⁻¹ (root mean square). So small a cell describes the lowest band poorly, and overstates a localised mode's participation ratio.", "columns": ["per cent of the modes", "their mean diffusivity in mm²/s", "per cent of the conductivity at 300 K", "their mean participation ratio at Γ", "per cent of the infrared intensity at Γ, by the Born charges of cells 1, 2, 3, 5 and 6"], "by_wavenumber_per_cm": {"0 to 50": [21.8, 0.251, 55.4, 0.48, 2.6], "50 to 100": [24.5, 0.124, 30.8, 0.41, 8.5], "100 to 150": [17.4, 0.057, 9.9, 0.27, 7.5], "150 to 200": [2.6, 0.005, 0.1, 0.06, 4.3], "200 to 250": [13.7, 0.018, 2.2, 0.12, 18.0], "250 to 300": [12.6, 0.012, 1.4, 0.11, 11.8], "300 to 350": [2.7, 0.003, 0.1, 0.03, 12.9], "350 to 400": [3.5, 0.004, 0.1, 0.03, 17.5], "400 to 450": [0.4, 0.001, 0.0, 0.02, 2.2], "450 to 500": [0.4, 0.006, 0.0, 0.02, 8.6], "500 to 550": [0.3, 0.003, 0.0, 0.02, 6.0]}}, "dielectric_response": {"method": "Perturbation theory in r²SCAN+rVV10 by our DFT code, on one shifted k-point, with the ions' part from the harmonic modes at Γ. One soft mode can dominate that part in a cell, so these are medians over cells 1, 2, 3, 5 and 6.", "known_error": "These weren't checked against measurements, and defect levels in a quenched cell's gap can inflate them. In 99 chalcogenide cells the electronic constant was a median 6% above that of a method in VASP, and the static one 9%.", "electronic_dielectric_constant": 7.19, "static_dielectric_constant": 9.51, "mean_born_charges_e": {"P": 1.45, "Se": -0.13}}, "run_times": ["r²SCAN+rVV10 relaxation, perturbation theory with a field and Allen–Feldman sums in our DFT code, 5 runs (100 atoms): 1,024 to 1,367 s each on 16 vCPUs (AMD EPYC).", "r²SCAN+rVV10 relaxation, perturbation theory and Allen–Feldman sums in our DFT code (100 atoms): 1,011 s on 16 vCPUs (AMD EPYC)."]}